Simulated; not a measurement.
{"formula": "La3Ir4Ga7", "space_group": "C2/m", "property": "Bader charges", "method": {"name": "r²SCAN, with Bader's analysis of the density", "program": "our DFT code", "known_error": "In our tests on over 100 crystals, our DFT code's and VASP's mean charges of an element differed by 0.01 e in the median, and by about 0.3 e at most, in perchlorates, where our DFT code's match a calculation with all the electrons."}, "notes": ["Sites are numbered by element in the order of the structure's list, and are given only where an element's atoms differ by 0.05 e or more.", "A Bader charge is not an oxidation state: in a salt it's usually smaller, and in an alloy it also counts how the atoms share the space.", "Our own script averages the atoms' charges, and gives any maximum of the density on a bond between two like atoms of a non-metal or metalloid to those atoms.", "Electrons between the atoms, as in an electride, count as an atom's unless the density has a maximum there.", "The values leave out spin–orbit coupling."], "values": {"mean_charges_e": {"La": 1.53, "Ir": -1.46, "Ga": 0.18}, "charges_of_unlike_sites_e": {"La1": 1.59, "La2": 1.5, "Ir1": -1.41, "Ir2": -1.51, "Ga1": -0.07, "Ga2": 0.24, "Ga3": 0.21, "Ga4": 0.21}, "mean_basin_volumes_Å3": {"La": 20.3, "Ir": 24.4, "Ga": 16.0}}, "structure": {"cell": {"a": 16.186, "b": 4.302, "c": 9.334, "beta": 123.49}, "sites": [["La", "2a", 0, 0, 0], ["La", "4i", 0.3057, 0, 0.2855], ["Ir", "4i", 0.1108, 0, 0.8372], ["Ir", "4i", 0.3412, 0, 0.7116], ["Ga", "2c", 0, 0, 0.5], ["Ga", "4i", 0.1638, 0, 0.4321], ["Ga", "4i", 0.3309, 0, 0.9758], ["Ga", "4i", 0.4937, 0, 0.7045]], "relaxed_in": "r²SCAN", "starting_structure": "a calculated one from the Alexandria database"}, "ground_state": {"method": "r²SCAN", "program": "our DFT code", "energy_above_hull_meV_per_atom": 94, "magnetic_order": "none"}, "run_times": {"this_property": ["Our DFT code, r²SCAN single point with Bader charges (14 atoms, 360 k-points): 32 s on 16 vCPUs (Intel Xeon)."]}}